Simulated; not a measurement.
{"material": "amorphous SiO₂/largely crystalline HfO₂ with an oxide layer of 50% La and 50% Li", "family": "dipole layers between amorphous silica and largely crystalline hafnia", "design": {"dopant": "La", "codopant": "Li", "share": 50}, "added_cations_1e14_per_cm2": {"La": 3.63, "Li": 3.63}, "method": "Learned potentials made this structure. NEP89 quenched the two films, and PET-MAD relaxed them, and then, with every mass set to 25 u, melted the middle of the stack at 5000 K, held it at 3200 K for 4.5 ps, cooled it to 1400 K in 9 ps and then to 100 K, and relaxed it. r²SCAN at 500 eV (PAW, Γ point, dipole correction) then relaxed it for up to 12 steps, towards 0.12 eV/Å. Atoms tagged 0 stayed where the potentials put them, and those tagged 2 moved as one body. The undoped stacks' and crystalline oxides' values were calculated beforehand in the DFT code, with the same PAW files. A threshold shift is the vacuum step of a blank, which is the same stack with a layer of HfO₂, less this stack's.", "check_against_measurements": "This method missed its check: for six elements, differences between mean shifts were 0.32 V off, where 0.25 was allowed and predicting no change gives 0.44. That supports a large change's direction, and not its size. The other quantities are unchecked. No measured shift was compared for Li.", "limits": "There is no silicon channel, gate metal or fixed charge, and the layer was put at the interface by hand. The potentials have no explicit long-range electrostatics. PET-MAD's energies favour large dipoles more than r²SCAN's do, so it probably exaggerates differences between layers. The slab's free faces can set its gap. The melt's height is fixed by an assumed volume for each oxide, which the added thickness mostly repeats.", "note": "This is one small glass. Its step scatters from glass to glass by 0.6 to 1.2 V, depending on the layer, so only the mean of many is a prediction. A state's shares are as the DFT code divides it among the atoms, and another division would give other shares.", "zero_of_the_shifts": "The blank only adds HfO₂ to HfO₂, which should shift nothing, yet its vacuum step lies 0.26 ± 0.05 V from that of the stack with no layer, for an unknown cause. So the zero of these shifts is unsure by about that much, and those from the blank were mostly more negative than the measured ones.", "threshold_shift_of_all_cells_V": {"mean": -0.989, "standard_error": 0.079, "cells": 128, "mean_from_the_stack_with_no_layer": -0.724}, "r2SCAN": {"vacuum_step_hafnia_less_silica_eV": -0.739, "slab_gap_eV": 4.375, "highest_filled_state_shares": {"O": 0.94, "Si": 0.0, "Hf": 0.03, "La": 0.02, "Li": 0.0}, "lowest_empty_state_shares": {"O": 0.4, "Si": 0.0, "Hf": 0.6, "La": 0.0, "Li": 0.0}, "threshold_shift_V": -0.65, "largest_force_left_eV_per_angstrom": 1.256, "dopants": {"La": {"effective_coordination_number": 5.13, "oxygen_bond_angstrom": 2.423, "share_of_its_oxygens_on_Si": 0.38, "share_of_its_oxygens_on_Hf": 0.71}, "Li": {"effective_coordination_number": 3.48, "oxygen_bond_angstrom": 1.959, "share_of_its_oxygens_on_Si": 0.31, "share_of_its_oxygens_on_Hf": 0.75}}, "Si_O_Si_bridges": 46, "oxygens_on_one_Si": 5, "O_O_bonds": 0}, "structure_from_the_learned_potentials": {"cell_angstrom": [10.5, 10.5, 28.0], "elements": "O O O Si O O Si Si O O O O O O Si O O Si Si O O O Si O O Si Si Si Si O O O Si Si O O O O O O O O O Si O Si O O O O O O Si Si Si O Si O Si O Si O O Si O Si Si O O O O O O O Hf O O O Hf O O O Hf O O O O Hf Hf Hf O Hf Hf Hf O Hf Hf O Hf O Hf Hf O O O Hf Hf O O O O O Hf O O O Hf O O O Hf Hf O Hf O Hf Hf O O O O O O O O O Hf O O O O O O O O La La La O O Li O O Li O Li La O Li O", "tags": "0010101110110011100001100000111101010111100011001100110001111111000011002121222112111212221121211121112122122111121222122221211111122211222212121111111111111111", "positions_angstrom": [[1.993, 1.491, 8.626], [4.124, 2.274, 7.23], [2.278, 8.527, 12.142], [9.264, 4.665, 5.705], [8.952, 8.815, 9.873], [5.684, 2.677, 5.198], [4.924, 10.264, 9.258], [3.747, 3.836, 11.069], [0.009, 4.14, 11.266], [8.797, 4.752, 7.26], [7.484, 8.672, 11.996], [0.921, 5.72, 9.42], [2.145, 7.383, 7.69], [10.11, 0.345, 8.382], [6.516, 5.172, 10.504], [10.257, 9.114, 12.007], [3.424, 3.444, 9.555], [0.971, 0.713, 7.619], [4.201, 2.12, 5.624], [4.209, 0.537, 5.262], [8.827, 8.846, 5.715], [3.753, 2.762, 12.292], [8.744, 10.164, 8.976], [0.707, 1.694, 6.336], [6.186, 9.282, 5.694], [2.077, 8.446, 6.457], [9.853, 7.606, 6.025], [4.667, 9.713, 6.082], [4.337, 1.421, 13.068], [4.907, 8.488, 12.002], [8.32, 0.458, 10.391], [6.713, 4.721, 8.958], [0.854, 7.152, 8.654], [8.988, 3.634, 11.088], [7.365, 2.613, 7.329], [5.2, 4.513, 11.153], [4.688, 10.034, 7.671], [3.562, 9.639, 10.023], [0.628, 6.586, 11.923], [1.022, 8.229, 9.844], [3.416, 0.159, 12.515], [10.065, 7.369, 7.651], [2.804, 2.816, 5.051], [7.881, 3.848, 8.247], [5.285, 1.169, 9.853], [9.281, 1.5, 13.447], [1.689, 9.894, 7.062], [1.978, 3.761, 7.328], [7.832, 4.766, 11.396], [6.332, 6.742, 10.604], [3.549, 8.567, 5.782], [7.71, 10.076, 7.718], [3.581, 9.329, 11.586], [1.056, 5.305, 10.985], [2.926, 2.761, 8.197], [8.186, 3.61, 5.032], [1.425, 3.113, 5.942], [6.07, 9.156, 9.727], [8.763, 9.628, 11.427], [8.654, 0.102, 12.84], [6.221, 8.269, 11.043], [8.854, 2.539, 12.244], [5.87, 1.058, 12.975], [0.864, 8.135, 11.434], [9.304, 6.249, 5.289], [7.235, 2.443, 5.707], [7.643, 9.903, 6.108], [7.726, 0.898, 5.416], [8.739, 3.24, 9.522], [2.547, 4.885, 11.477], [0.268, 4.088, 5.372], [0.856, 7.983, 5.473], [8.254, 4.838, 22.915], [9.36, 8.308, 19.328], [1.71, 3.085, 22.539], [9.366, 2.969, 17.34], [8.252, 1.338, 22.911], [0.238, 10.086, 21.154], [9.625, 8.335, 21.44], [6.873, 8.346, 18.819], [4.107, 10.104, 17.304], [0.236, 3.087, 21.152], [5.443, 8.404, 17.337], [1.334, 10.328, 16.944], [1.63, 5.091, 18.504], [2.961, 10.093, 20.956], [4.082, 8.406, 19.294], [1.711, 10.086, 22.542], [1.711, 6.584, 22.535], [6.961, 6.586, 22.543], [4.062, 3.09, 17.304], [2.653, 3.167, 18.776], [4.377, 8.338, 21.438], [2.669, 9.981, 18.708], [3.005, 8.338, 22.908], [8.001, 10.071, 18.839], [8.115, 6.559, 18.806], [6.852, 6.438, 17.163], [6.957, 3.085, 22.54], [0.997, 8.308, 15.152], [8.019, 3.127, 18.882], [0.015, 4.724, 16.85], [0.562, 1.337, 22.968], [4.253, 6.629, 17.345], [3.005, 4.835, 22.906], [9.624, 1.336, 21.44], [0.143, 1.358, 17.7], [5.814, 8.34, 22.968], [5.487, 3.085, 21.15], [1.618, 1.315, 19.07], [9.39, 1.338, 19.341], [4.106, 1.374, 19.294], [5.414, 1.366, 17.776], [2.963, 6.588, 20.952], [1.338, 5.155, 15.429], [5.489, 6.588, 21.153], [4.372, 1.335, 21.44], [0.564, 4.839, 22.965], [5.267, 4.815, 15.495], [8.212, 10.086, 20.957], [6.96, 10.086, 22.54], [9.623, 4.836, 21.44], [8.255, 8.336, 22.913], [5.478, 4.824, 17.519], [0.564, 8.333, 22.966], [2.974, 6.616, 18.841], [10.303, 8.503, 16.697], [9.331, 10.246, 17.313], [9.382, 4.857, 19.287], [9.846, 6.634, 17.466], [6.62, 10.312, 17.138], [8.211, 6.586, 20.957], [0.239, 6.585, 21.146], [5.812, 4.836, 22.965], [6.86, 1.322, 19.176], [4.113, 4.789, 19.264], [4.376, 4.836, 21.436], [5.811, 1.335, 22.966], [2.958, 3.082, 20.953], [3.003, 1.338, 22.916], [6.624, 3.006, 17.278], [8.209, 3.09, 20.956], [1.621, 8.133, 18.451], [5.491, 10.087, 21.147], [5.825, 8.303, 15.41], [7.388, 6.405, 14.96], [1.859, 10.323, 14.532], [7.135, 10.119, 14.664], [8.938, 4.899, 15.586], [3.722, 1.571, 14.579], [0.293, 6.861, 19.133], [1.395, 2.938, 17.06], [6.876, 4.841, 19.066], [0.954, 6.624, 14.34], [8.72, 8.298, 15.466], [8.13, 3.136, 15.844], [3.198, 3.83, 15.164], [0.349, 1.344, 13.817], [6.628, 1.242, 11.115], [8.384, 1.679, 14.77]]}, "structure_after_r2SCAN": {"cell_angstrom": [10.5, 10.5, 28.0], "elements": "O O O Si O O Si Si O O O O O O Si O O Si Si O O O Si O O Si Si Si Si O O O Si Si O O O O O O O O O Si O Si O O O O O O Si Si Si O Si O Si O Si O O Si O Si Si O O O O O O O Hf O O O Hf O O O Hf O O O O Hf Hf Hf O Hf Hf Hf O Hf Hf O Hf O Hf Hf O O O Hf Hf O O O O O Hf O O O Hf O O O Hf Hf O Hf O Hf Hf O O O O O O O O O Hf O O O O O O O O La La La O O Li O O Li O Li La O Li O", "tags": "0010101110110011100001100000111101010111100011001100110001111111000011002121222112111212221121211121112122122111121222122221211111122211222212121111111111111111", "positions_angstrom": [[1.993, 1.491, 8.626], [4.124, 2.274, 7.23], [2.174, 8.592, 12.105], [9.264, 4.665, 5.705], [8.912, 8.834, 9.855], [5.684, 2.677, 5.198], [4.861, 10.323, 9.244], [3.618, 3.945, 11.036], [-0.061, 4.208, 11.352], [8.797, 4.752, 7.26], [7.368, 8.706, 11.869], [0.834, 5.717, 9.392], [2.145, 7.383, 7.69], [10.11, 0.345, 8.382], [6.425, 5.184, 10.44], [10.188, 9.244, 11.948], [3.374, 3.552, 9.515], [0.971, 0.713, 7.619], [4.201, 2.12, 5.624], [4.209, 0.537, 5.262], [8.827, 8.846, 5.715], [3.34, 2.828, 12.18], [8.736, 10.184, 8.959], [0.707, 1.694, 6.336], [6.186, 9.282, 5.694], [2.077, 8.446, 6.457], [9.853, 7.606, 6.025], [4.667, 9.713, 6.082], [4.015, 1.608, 13.063], [4.827, 8.512, 11.899], [8.246, 0.502, 10.315], [6.649, 4.688, 8.915], [0.854, 7.152, 8.654], [8.91, 3.736, 11.066], [7.365, 2.613, 7.329], [5.126, 4.528, 11.176], [4.688, 10.034, 7.671], [3.502, 9.716, 10.014], [0.437, 6.71, 11.826], [1.007, 8.274, 9.79], [3.328, 0.214, 12.501], [10.065, 7.369, 7.651], [2.804, 2.816, 5.051], [7.881, 3.848, 8.247], [5.228, 1.234, 9.806], [9.1, 1.554, 13.296], [1.689, 9.894, 7.062], [1.978, 3.761, 7.328], [7.763, 4.87, 11.303], [6.178, 6.751, 10.548], [3.549, 8.567, 5.782], [7.71, 10.076, 7.718], [3.492, 9.399, 11.579], [0.933, 5.402, 10.972], [2.926, 2.761, 8.197], [8.186, 3.61, 5.032], [1.425, 3.113, 5.942], [6.006, 9.188, 9.622], [8.651, 9.676, 11.371], [8.454, 0.148, 12.756], [6.132, 8.3, 10.917], [8.628, 2.587, 12.118], [5.596, 1.533, 12.922], [0.775, 8.244, 11.364], [9.304, 6.249, 5.289], [7.235, 2.443, 5.707], [7.643, 9.903, 6.108], [7.726, 0.898, 5.416], [8.765, 3.304, 9.505], [2.448, 5.046, 11.437], [0.268, 4.088, 5.372], [0.856, 7.983, 5.473], [6.645, 5.04, 22.082], [7.818, 8.484, 18.49], [0.101, 3.287, 21.706], [7.834, 3.276, 16.659], [6.643, 1.54, 22.078], [-1.371, 10.288, 20.321], [8.016, 8.537, 20.607], [5.333, 8.519, 18.046], [2.506, 10.154, 16.364], [-1.373, 3.289, 20.319], [3.995, 8.534, 16.529], [-0.156, 10.459, 16.259], [0.077, 5.289, 17.693], [1.352, 10.295, 20.123], [2.53, 8.612, 18.475], [0.102, 10.288, 21.708], [0.102, 6.786, 21.702], [5.352, 6.787, 21.71], [2.502, 3.351, 16.506], [1.055, 3.362, 17.945], [2.768, 8.54, 20.604], [1.143, 10.245, 17.942], [1.396, 8.54, 22.074], [6.424, 10.289, 18.05], [6.591, 6.742, 17.985], [5.31, 6.649, 16.349], [5.348, 3.287, 21.707], [-0.077, 8.294, 14.736], [6.405, 3.324, 18.064], [-1.471, 4.885, 16.003], [-1.047, 1.538, 22.134], [2.715, 6.854, 16.488], [1.396, 5.037, 22.073], [8.015, 1.538, 20.607], [-1.462, 1.557, 16.778], [4.204, 8.541, 22.135], [3.878, 3.286, 20.316], [0.013, 1.55, 18.234], [7.799, 1.49, 18.472], [2.525, 1.476, 18.338], [3.861, 1.587, 16.762], [1.354, 6.789, 20.118], [-0.12, 5.221, 14.578], [3.88, 6.789, 20.32], [2.763, 1.537, 20.607], [-1.045, 5.04, 22.132], [3.733, 5.015, 14.645], [6.603, 10.288, 20.123], [5.351, 10.288, 21.707], [8.014, 5.038, 20.607], [6.646, 8.538, 22.08], [3.915, 5.024, 16.656], [-1.045, 8.535, 22.133], [1.448, 6.819, 18.01], [9.044, 8.603, 16.14], [7.798, 10.279, 16.537], [7.797, 5.087, 18.546], [8.382, 6.726, 16.713], [5.105, 10.472, 16.387], [6.602, 6.788, 20.124], [-1.37, 6.787, 20.313], [4.203, 5.038, 22.131], [5.255, 1.562, 18.279], [2.551, 5.02, 18.442], [2.767, 5.038, 20.602], [4.202, 1.537, 22.133], [1.349, 3.283, 20.12], [1.394, 1.539, 22.082], [5.109, 3.225, 16.371], [6.6, 3.291, 20.123], [0.041, 8.289, 17.737], [3.882, 10.289, 20.314], [4.555, 8.569, 14.645], [5.872, 6.543, 14.135], [1.303, 10.039, 14.336], [6.504, 10.159, 14.375], [7.458, 5.032, 14.715], [3.346, 1.719, 14.54], [-1.221, 6.788, 18.396], [-0.142, 3.127, 16.242], [5.294, 5.038, 18.214], [-0.439, 6.779, 13.71], [7.534, 8.306, 14.759], [6.771, 3.305, 15.051], [1.628, 3.826, 14.337], [0.184, 1.491, 13.515], [6.529, 1.447, 11.088], [8.262, 1.77, 14.639]]}, "run_times": ["melt and quench of 2 cells with the learned potential PET-MAD, 64 runs (160 atoms): 3,018 to 5,734 s each on 4 vCPUs (AMD EPYC, Intel Xeon).", "r²SCAN relaxation, 128 runs (160 atoms): 147 to 932 s each on 16 vCPUs (AMD EPYC, Intel Xeon).", "HSE06 single point, 4 runs (160 atoms): 391 to 880 s each on 16 vCPUs (AMD EPYC, Intel Xeon)."]}